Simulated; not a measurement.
{"formula": "PdAu3In", "space_group": "Cmcm", "property": "plasma frequency and Fermi velocity", "method": {"name": "r²SCAN", "program": "The DFT code and BoltzTraP2 26.3.1", "known_error": "In our tests on 28 metals, its plasma frequencies missed the measured ones by 13% in the median and were mostly too high, most of all in the magnets Fe and FeSn, at 1.7 and 2.6 times the measured."}, "notes": ["BoltzTraP2 interpolated the bands from 1395 irreducible k-points. The sums over the Fermi surface are at 300 K, without spin–orbit coupling. The plasma frequency is Drude's, unscreened. All electrons are taken to have one mean free path λ, which isn't calculated. Correlations that make electrons heavier are left out."], "structure": {"cell": {"a": 4.116, "b": 21.665, "c": 3.929}, "sites": [["Pd", "4c", 0, 0.1471, 0.25], ["Au", "4c", 0, 0.5527, 0.25], ["Au", "4c", 0, 0.751, 0.25], ["Au", "4c", 0, 0.9515, 0.25], ["In", "4c", 0, 0.3483, 0.25]], "relaxed_in": "r²SCAN", "starting_structure": "a calculated one from the Alexandria database"}, "values": {"plasma_frequency_eV": 6.5, "rms_fermi_velocity_1e5_m_per_s": 10.3, "resistivity_times_mean_free_path_1e-16_ohm_m2": 12.6, "lowest_plasma_frequency_eV": 5.49, "highest_plasma_frequency_eV": 7.2, "resistivity_times_mean_free_path_along_best_axis_1e-16_ohm_m2": 10.5, "resistivity_times_mean_free_path_along_worst_axis_1e-16_ohm_m2": 17.0}, "ground_state": {"method": "r²SCAN", "program": "dft", "energy_above_hull_meV_per_atom": 0, "magnetic_order": "none"}, "notes_on_the_results": {"notes": ["The plasma frequency is 7.20 eV along a, 6.69 along c and 5.49 along b, with a root mean square of 6.50. On their own k-mesh, these sums have 0.27 states per eV and atom at the Fermi level.", "The resistivity times λ is 10.5 × 10⁻¹⁶ Ω m² along a, 11.8 along c and 17.0 along b, with a harmonic mean of 12.6."]}, "run_times": {"this_property": ["r²SCAN single point with band energies, 8 runs (10 atoms, 240 k-points): from 11 s (bands at 96 k-points) to 29 s (bands at 320 k-points) on 16 vCPUs (AMD EPYC), summing to 3.0 min.", "BoltzTraP2, band interpolation and Boltzmann transport, 4 runs (10 atoms, 7 bands): from 15 s (212 irreducible k-points) to 30 s (1,395 irreducible k-points) on 4 vCPUs (AMD EPYC), summing to 82 s.", "Together these used 53 vCPU-minutes."]}}